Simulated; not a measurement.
{"formula": "CuMnO2", "space_group": "C2/m", "property": "the elastic constants, and the bulk, shear and Young's moduli", "method": {"name": "small strains, starting from the crystal as relaxed in revPBE+D3", "program": "our DFT code", "run_in": "revPBE+D3", "as_run": ["Our DFT code strained the relaxed crystal, in revPBE+D3."], "by_quantity": ["bulk modulus: revPBE+D3, Hill's mean"], "in_general": "The cell is strained slightly along each independent direction, its atoms are relaxed, and the elastic constants are read from the stresses, in the ground state's own method and magnetic order. The moduli are Hill's means for a dense polycrystal at 0 K. They say how a perfect crystal gives at first, and nothing of when it yields or breaks. Our DFT code, VASP or ABINIT gives the forces and stresses, and our own scripts fit the constants to them. Outside our DFT code they also relax the atoms, and they correct VASP's stress for its cutoff."}, "notes": ["Our DFT code strained the relaxed crystal, in revPBE+D3."], "caution": "Some of these results are doubtful; see the notes after them.", "values": {"bulk_modulus_in_GPa": 116, "shear_modulus_in_GPa": 39, "Young's_modulus_in_GPa": 105}, "structure": {"cell": {"a": 5.54, "b": 2.863, "c": 5.922, "beta": 102.95}, "sites": [["Cu", "2a", 0, 0, 0], ["Mn", "2d", 0, 0.5, 0.5], ["O", "4i", 0.0945, 0, 0.3188]], "relaxed_in": "revPBE+D3", "starting_structure": "a calculated one from the Materials Project"}, "notes_on_the_results": {"notes": ["Elastic constants in GPa (atoms relaxed under strains of about 1%, x along a and y in the plane of a and b, averaged over magnetic domains): C₁₁ = 116, C₁₂ = 52.7, C₁₃ = 83.4, C₂₂ = 233, C₂₃ = 107, C₃₃ = 358, C₄₄ = 26.5, C₅₅ = 15.6, C₆₆ = 38.4, C₁₅ = 0.8, C₂₅ = 1.0, C₃₅ = 7.6, C₄₆ = −2.8.", "A polycrystal, by Hill's mean: bulk modulus 116 GPa, shear modulus 39.0 GPa, Young's modulus 105 GPa, Poisson's ratio 0.35. The crystal is so anisotropic that the mean is only a rough guide, since Reuss's and Voigt's bounds put the shear modulus between 30.9 and 47.0 GPa."]}, "run_times": {"this_calculation": ["Our DFT code, revPBE+D3 relaxation in a fixed cell for the elastic constants, 13 runs (8 atoms, 637 k-points, spin-polarised): from 15 s (3 steps) to 49 s (4 steps) on 16 vCPUs, summing to 5.9 min."]}}